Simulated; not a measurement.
{"material": "amorphous SiO₂/largely crystalline HfO₂ with an oxide layer of 50% U and 50% Zr", "family": "dipole layers between amorphous silica and largely crystalline hafnia", "design": {"dopant": "U", "codopant": "Zr", "share": 50}, "added_cations_1e14_per_cm2": {"U": 3.63, "Zr": 3.63}, "method": "Learned potentials made this structure. NEP89 quenched the two films, and PET-MAD relaxed them, and then, with every mass set to 25 u, melted the middle of the stack at 5000 K, held it at 3200 K for 4.5 ps, cooled it to 1400 K in 9 ps and then to 100 K, and relaxed it. r²SCAN at 500 eV (PAW, Γ point, dipole correction) then relaxed it for up to 12 steps, towards 0.12 eV/Å. Atoms tagged 0 stayed where the potentials put them, and those tagged 2 moved as one body. The undoped stacks' and crystalline oxides' values were calculated beforehand in the DFT code, with the same PAW files. A threshold shift is the vacuum step of a blank, which is the same stack with a layer of HfO₂, less this stack's.", "check_against_measurements": "This method missed its check: for six elements, differences between mean shifts were 0.32 V off, where 0.25 was allowed and predicting no change gives 0.44. That supports a large change's direction, and not its size. The other quantities are unchecked. No measured shift was compared for U. No measured shift was compared for Zr.", "limits": "There is no silicon channel, gate metal or fixed charge, and the layer was put at the interface by hand. The potentials have no explicit long-range electrostatics. PET-MAD's energies favour large dipoles more than r²SCAN's do, so it probably exaggerates differences between layers. The slab's free faces can set its gap. The melt's height is fixed by an assumed volume for each oxide, which the added thickness mostly repeats.", "note": "This is one small glass. Its step scatters from glass to glass by 0.6 to 1.2 V, depending on the layer, so only the mean of many is a prediction. A state's shares are as the DFT code divides it among the atoms, and another division would give other shares.", "zero_of_the_shifts": "The blank only adds HfO₂ to HfO₂, which should shift nothing, yet its vacuum step lies 0.26 ± 0.05 V from that of the stack with no layer, for an unknown cause. So the zero of these shifts is unsure by about that much, and those from the blank were mostly more negative than the measured ones. This layer's mean shift is negative from the blank and positive from the stack with no layer, so the calculation doesn't show which way it moves a threshold.", "threshold_shift_of_all_cells_V": {"mean": -0.184, "standard_error": 0.067, "cells": 123, "mean_from_the_stack_with_no_layer": 0.084}, "r2SCAN": {"vacuum_step_hafnia_less_silica_eV": -2.207, "slab_gap_eV": 1.582, "highest_filled_state_shares": {"O": 0.82, "Si": 0.01, "Hf": 0.01, "Zr": 0.0, "U": 0.16}, "lowest_empty_state_shares": {"O": 0.11, "Si": 0.0, "Hf": 0.01, "Zr": 0.0, "U": 0.88}, "threshold_shift_V": 0.745, "largest_force_left_eV_per_angstrom": 0.074, "dopants": {"U": {"effective_coordination_number": 4.46, "oxygen_bond_angstrom": 1.992, "share_of_its_oxygens_on_Si": 0.16, "share_of_its_oxygens_on_Hf": 0.58}, "Zr": {"effective_coordination_number": 6.04, "oxygen_bond_angstrom": 2.13, "share_of_its_oxygens_on_Si": 0.08, "share_of_its_oxygens_on_Hf": 0.84}}, "Si_O_Si_bridges": 44, "oxygens_on_one_Si": 8, "O_O_bonds": 0}, "structure_from_the_learned_potentials": {"cell_angstrom": [10.5, 10.5, 30.0], "elements": "O Si O O O O O O O O O O O Si Si Si O O Si Si O O O O Si Si O Si Si O Si O Si O O O O Si O Si Si O O O Si O O O O O Si O O O O O O O Si O Si O Si O O Si Si Si Si O O O Hf O O Hf Hf O O O O O O O O O O O O Hf O O O Hf O Hf O O O O O O Hf O Hf O O Hf Hf Hf O O Hf O O O Hf Hf O O O O Hf O Hf Hf O Hf O Hf O Hf O O Hf Hf O O O Hf O O O Hf O O O O Zr O O O O O O Zr O O O O O U O U Zr O U O O O U Zr", "tags": "0110011100010000110011011111000110010011100000101001011000011110001100111112112222211121222111121121222111221121222211221121212211222112221112121111111111111111111111111111", "positions_angstrom": [[9.02, 7.674, 6.151], [9.831, 7.232, 11.477], [2.934, 6.475, 10.9], [6.569, 7.898, 8.761], [5.704, 0.952, 7.803], [4.574, 5.77, 12.71], [0.269, 6.636, 15.202], [2.242, 1.912, 9.811], [7.184, 9.766, 6.213], [5.627, 4.313, 5.585], [6.888, 3.154, 7.47], [3.252, 9.98, 12.904], [9.786, 10.264, 6.111], [10.114, 6.482, 6.489], [3.222, 9.884, 6.431], [6.782, 3.162, 5.841], [9.61, 5.732, 12.148], [1.896, 6.756, 18.023], [4.653, 4.762, 6.851], [9.652, 3.538, 6.126], [5.572, 6.101, 10.404], [0.494, 6.945, 10.378], [3.261, 10.345, 7.983], [5.968, 2.32, 9.834], [4.431, 4.126, 12.753], [1.817, 6.232, 9.795], [2.421, 9.856, 10.307], [6.915, 8.53, 15.685], [9.175, 4.836, 8.748], [6.327, 1.685, 5.351], [5.993, 0.391, 6.279], [7.1, 10.166, 10.013], [3.684, 9.73, 11.383], [0.166, 2.249, 5.984], [3.303, 5.57, 6.426], [3.309, 4.197, 16.788], [5.41, 5.811, 7.816], [2.508, 6.942, 6.843], [4.746, 0.357, 10.927], [7.288, 2.579, 12.908], [7.766, 8.799, 9.478], [2.224, 7.022, 8.436], [3.272, 8.268, 6.351], [9.987, 6.098, 8.081], [8.67, 9.215, 6.642], [1.891, 0.118, 5.81], [8.568, 7.91, 10.612], [4.352, 3.371, 7.687], [7.088, 1.321, 11.914], [10.084, 5.055, 5.679], [0.534, 0.724, 6.513], [9.588, 4.151, 10.105], [1.067, 7.062, 6.132], [4.544, 8.317, 11.44], [5.941, 3.505, 12.748], [8.748, 9.251, 8.263], [8.274, 3.358, 5.27], [9.363, 3.619, 7.709], [5.638, 2.512, 8.276], [0.828, 3.479, 11.751], [6.233, 0.886, 10.64], [4.715, 0.771, 15.244], [9.816, 4.168, 11.692], [4.597, 10.316, 5.711], [0.81, 0.624, 8.143], [6.348, 6.304, 9.016], [2.094, 3.33, 10.66], [4.434, 6.704, 11.385], [2.168, 0.381, 9.033], [7.698, 5.417, 9.012], [0.774, 4.643, 16.768], [1.83, 4.595, 9.611], [0.244, 7.772, 18.893], [7.724, 5.095, 16.141], [0.182, 8.81, 17.043], [1.916, 0.848, 24.298], [1.932, 10.242, 20.591], [8.228, 6.806, 20.629], [3.665, 7.247, 24.729], [3.665, 10.054, 24.67], [7.164, 10.056, 24.678], [7.167, 1.997, 24.728], [3.665, 4.804, 24.675], [3.617, 0.938, 20.821], [9.176, 3.699, 18.758], [3.699, 3.774, 14.157], [8.905, 4.851, 22.722], [0.268, 6.094, 20.205], [8.914, 7.572, 22.914], [8.914, 0.85, 24.3], [5.414, 10.099, 22.716], [7.038, 1.911, 17.215], [5.522, 8.507, 14.896], [5.282, 10.132, 20.6], [0.207, 8.857, 20.969], [1.916, 6.099, 24.302], [10.168, 1.039, 17.529], [7.177, 5.145, 19.112], [8.904, 10.1, 22.716], [2.979, 7.324, 15.006], [7.163, 4.807, 24.683], [5.414, 4.851, 22.721], [5.416, 0.849, 24.302], [1.974, 1.007, 18.842], [3.598, 2.381, 19.397], [3.393, 6.06, 20.214], [3.665, 1.995, 24.728], [0.166, 3.435, 23.202], [8.513, 1.288, 15.894], [8.995, 10.168, 20.607], [1.913, 4.846, 22.72], [9.584, 10.33, 14.888], [3.667, 8.684, 23.199], [1.916, 2.32, 22.91], [5.415, 7.572, 22.916], [1.913, 10.095, 22.715], [1.815, 4.883, 20.612], [8.961, 4.905, 20.515], [0.163, 10.054, 24.668], [0.166, 7.247, 24.728], [3.661, 8.878, 21.01], [8.458, 1.415, 19.784], [0.166, 8.684, 23.198], [8.925, 8.914, 19.038], [7.165, 3.44, 23.205], [5.385, 0.307, 17.31], [7.167, 7.248, 24.73], [3.666, 3.436, 23.202], [1.846, 3.474, 19.205], [3.555, 2.374, 15.617], [0.167, 1.995, 24.727], [8.914, 6.101, 24.305], [5.418, 2.322, 22.916], [9.298, 6.554, 18.01], [5.329, 5.053, 20.532], [5.416, 6.1, 24.306], [8.915, 2.324, 22.914], [0.164, 4.805, 24.673], [7.127, 9.332, 21.027], [1.497, 10.42, 17.029], [3.671, 3.702, 21.113], [1.915, 7.569, 22.912], [4.163, 1.901, 17.495], [7.165, 8.689, 23.202], [0.237, 0.881, 20.726], [5.214, 9.26, 18.752], [7.108, 10.044, 16.318], [6.792, 7.62, 17.083], [3.73, 9.455, 14.77], [7.181, 3.757, 21.085], [1.951, 8.999, 19.002], [5.574, 6.992, 19.924], [7.465, 1.954, 14.37], [5.178, 3.694, 19.099], [0.053, 3.658, 21.092], [0.072, 2.158, 19.147], [5.733, 1.18, 19.369], [8.222, 7.951, 14.962], [1.888, 1.512, 15.83], [9.502, 3.006, 15.739], [4.324, 6.684, 17.331], [7.413, 7.286, 18.918], [8.68, 3.348, 12.492], [9.476, 4.894, 16.451], [7.121, 2.812, 18.985], [3.484, 3.581, 11.511], [10.285, 8.498, 14.852], [3.525, 9.749, 16.891], [10.217, 8.212, 12.694], [1.637, 9.496, 15.08], [2.784, 5.896, 16.19], [3.668, 7.669, 18.912]]}, "structure_after_r2SCAN": {"cell_angstrom": [10.5, 10.5, 30.0], "elements": "O Si O O O O O O O O O O O Si Si Si O O Si Si O O O O Si Si O Si Si O Si O Si O O O O Si O Si Si O O O Si O O O O O Si O O O O O O O Si O Si O Si O O Si Si Si Si O O O Hf O O Hf Hf O O O O O O O O O O O O Hf O O O Hf O Hf O O O O O O Hf O Hf O O Hf Hf Hf O O Hf O O O Hf Hf O O O O Hf O Hf Hf O Hf O Hf O Hf O O Hf Hf O O O Hf O O O Hf O O O O Zr O O O O O O Zr O O O O O U O U Zr O U O O O U Zr", "tags": "0110011100010000110011011111000110010011100000101001011000011110001100111112112222211121222111121121222111221121222211221121212211222112221112121111111111111111111111111111", "positions_angstrom": [[9.02, 7.674, 6.151], [9.802, 7.232, 11.438], [2.925, 6.486, 10.886], [6.569, 7.898, 8.761], [5.704, 0.952, 7.803], [4.552, 5.826, 12.7], [0.138, 6.712, 15.135], [2.224, 1.909, 9.84], [7.184, 9.766, 6.213], [5.627, 4.313, 5.585], [6.888, 3.154, 7.47], [3.164, 10.04, 12.846], [9.786, 10.264, 6.111], [10.114, 6.482, 6.489], [3.222, 9.884, 6.431], [6.782, 3.162, 5.841], [9.568, 5.744, 12.125], [1.695, 6.949, 17.796], [4.653, 4.762, 6.851], [9.652, 3.538, 6.126], [5.57, 6.123, 10.408], [0.483, 6.941, 10.373], [3.261, 10.345, 7.983], [5.965, 2.33, 9.834], [4.354, 4.2, 12.753], [1.806, 6.23, 9.785], [2.39, 9.837, 10.286], [6.756, 8.605, 15.586], [9.175, 4.836, 8.748], [6.327, 1.685, 5.351], [5.993, 0.391, 6.279], [7.099, 10.175, 10.024], [3.654, 9.747, 11.347], [0.166, 2.249, 5.984], [3.303, 5.57, 6.426], [3.084, 4.285, 16.735], [5.41, 5.811, 7.816], [2.508, 6.942, 6.843], [4.713, 0.367, 10.88], [7.192, 2.622, 12.886], [7.754, 8.81, 9.466], [2.224, 7.022, 8.436], [3.272, 8.268, 6.351], [9.987, 6.098, 8.081], [8.67, 9.215, 6.642], [1.891, 0.118, 5.81], [8.546, 7.912, 10.597], [4.352, 3.371, 7.687], [7.013, 1.334, 11.931], [10.084, 5.055, 5.679], [0.534, 0.724, 6.513], [9.571, 4.138, 10.102], [1.067, 7.062, 6.132], [4.515, 8.346, 11.441], [5.839, 3.535, 12.766], [8.748, 9.251, 8.263], [8.274, 3.358, 5.27], [9.363, 3.619, 7.709], [5.638, 2.512, 8.276], [0.775, 3.48, 11.773], [6.209, 0.89, 10.624], [4.531, 0.852, 15.196], [9.765, 4.171, 11.687], [4.597, 10.316, 5.711], [0.81, 0.624, 8.143], [6.348, 6.304, 9.016], [2.043, 3.331, 10.673], [4.422, 6.736, 11.364], [2.168, 0.381, 9.033], [7.698, 5.417, 9.012], [0.576, 4.761, 16.766], [1.793, 4.594, 9.622], [0.028, 7.928, 18.787], [7.545, 5.122, 16.021], [-0.043, 8.938, 16.922], [1.71, 1.035, 24.172], [1.742, 10.399, 20.468], [8.037, 6.984, 20.515], [3.459, 7.434, 24.604], [3.459, 10.241, 24.545], [6.958, 10.243, 24.552], [6.961, 2.184, 24.603], [3.46, 4.991, 24.55], [3.42, 1.095, 20.714], [8.959, 3.851, 18.634], [3.569, 3.935, 14.158], [8.7, 5.038, 22.596], [0.087, 6.244, 20.046], [8.709, 7.759, 22.789], [8.709, 1.037, 24.175], [5.208, 10.286, 22.591], [6.864, 1.983, 17.137], [5.386, 8.615, 14.77], [5.088, 10.281, 20.485], [0.004, 9.019, 20.844], [1.71, 6.286, 24.177], [9.996, 1.128, 17.459], [6.971, 5.329, 18.995], [8.699, 10.286, 22.591], [2.866, 7.378, 14.856], [6.958, 4.994, 24.558], [5.209, 5.038, 22.596], [5.211, 1.036, 24.176], [1.795, 1.151, 18.73], [3.41, 2.526, 19.281], [3.167, 6.211, 19.999], [3.46, 2.182, 24.602], [-0.04, 3.622, 23.077], [8.385, 1.352, 15.858], [8.796, 10.335, 20.489], [1.707, 5.033, 22.594], [9.434, 10.433, 14.789], [3.462, 8.871, 23.074], [1.71, 2.507, 22.785], [5.21, 7.759, 22.791], [1.707, 10.282, 22.59], [1.626, 5.033, 20.488], [8.765, 5.071, 20.392], [-0.042, 10.241, 24.542], [-0.039, 7.434, 24.602], [3.455, 9.038, 20.871], [8.275, 1.577, 19.677], [-0.04, 8.871, 23.073], [8.725, 9.072, 18.92], [6.96, 3.627, 23.08], [5.247, 0.426, 17.202], [6.961, 7.435, 24.605], [3.46, 3.622, 23.076], [1.647, 3.604, 19.112], [3.384, 2.474, 15.557], [-0.038, 2.182, 24.602], [8.708, 6.288, 24.18], [5.212, 2.509, 22.791], [9.048, 6.698, 17.938], [5.119, 5.209, 20.396], [5.211, 6.287, 24.181], [8.71, 2.51, 22.789], [-0.041, 4.992, 24.548], [6.934, 9.478, 20.912], [1.328, 10.519, 16.943], [3.478, 3.878, 20.985], [1.71, 7.756, 22.787], [4.01, 2.006, 17.413], [6.959, 8.876, 23.077], [0.048, 1.041, 20.614], [5.1, 9.384, 18.638], [6.961, 10.105, 16.246], [6.569, 7.659, 16.941], [3.576, 9.501, 14.701], [6.976, 3.931, 20.956], [1.728, 9.146, 18.874], [5.349, 7.153, 19.797], [7.345, 2.021, 14.357], [4.992, 3.846, 18.975], [-0.156, 3.83, 20.964], [-0.109, 2.311, 19.04], [5.553, 1.337, 19.304], [8.073, 8.033, 14.867], [1.724, 1.611, 15.758], [9.343, 3.094, 15.726], [4.098, 6.764, 17.168], [7.191, 7.45, 18.807], [8.588, 3.384, 12.471], [9.29, 5.005, 16.359], [6.924, 2.955, 18.868], [3.421, 3.613, 11.534], [10.129, 8.594, 14.755], [3.361, 9.802, 16.844], [10.195, 8.232, 12.647], [1.484, 9.575, 15.014], [2.556, 5.97, 16.064], [3.478, 7.842, 18.714]]}, "run_times": ["melt and quench of 2 cells with the learned potential PET-MAD, 64 runs (172 atoms): 4,223 to 6,069 s each on 4 vCPUs (AMD EPYC).", "r²SCAN relaxation, 127 runs (172 atoms): 439 to 5,403 s each on 16 vCPUs (AMD EPYC, Intel Xeon).", "HSE06 single point, 4 runs (172 atoms): 706 to 1,193 s each on 16 vCPUs (AMD EPYC, Intel Xeon)."]}